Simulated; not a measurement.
{"formula": "NbFePt14", "space_group": "P4/mmm", "property": "Bader charges", "method": {"name": "r²SCAN, with Bader's analysis of the density", "program": "our DFT code", "known_error": "In our tests on over 100 crystals, our DFT code's and VASP's mean charges of an element differed by 0.01 e in the median, and by about 0.3 e at most, in perchlorates, where our DFT code's match a calculation with all the electrons."}, "notes": ["Sites are numbered by element in the order of the structure's list, and are given only where an element's atoms differ by 0.05 e or more.", "A Bader charge is not an oxidation state: in a salt it's usually smaller, and in an alloy it also counts how the atoms share the space.", "Our own script averages the atoms' charges, and gives any maximum of the density on a bond between two like atoms of a non-metal or metalloid to those atoms.", "Electrons between the atoms, as in an electride, count as an atom's unless the density has a maximum there.", "The values leave out spin–orbit coupling.", "The remaining notes are on the crystal's structure and ground state.", "r²SCAN puts the magnetic metals Cr, Fe and Co too low in energy beside many of their compounds, so one that has been made can seem unstable, most of all where that element is among its competing phases.", "r²SCAN can give a metal moments that are too large, or that the real one lacks, and can choose the wrong order."], "values": {"mean_charges_e": {"Nb": 1.76, "Fe": 1.07, "Pt": -0.2}, "charges_of_unlike_sites_e": {"Pt1": -0.04, "Pt2": -0.11, "Pt3": -0.06, "Pt4": -0.35, "Pt5": -0.23}, "mean_basin_volumes_Å3": {"Nb": 11.1, "Fe": 9.4, "Pt": 15.9}}, "structure": {"cell": {"a": 5.549, "c": 7.915}, "sites": [["Nb", "1a", 0, 0, 0], ["Fe", "1c", 0.5, 0.5, 0], ["Pt", "1b", 0, 0, 0.5], ["Pt", "1d", 0.5, 0.5, 0.5], ["Pt", "2e", 0, 0.5, 0.5], ["Pt", "2f", 0, 0.5, 0], ["Pt", "8r", 0.2509, 0.2509, 0.2423]], "relaxed_in": "r²SCAN", "starting_structure": "a calculated one from the Alexandria database"}, "ground_state": {"method": "r²SCAN", "program": "our DFT code", "energy_above_hull_meV_per_atom": 40, "magnetic_order": "antiferromagnetic"}, "run_times": {"this_property": ["Our DFT code, r²SCAN single point with Bader charges (32 atoms, 432 k-points, spin-polarised): 2.9 min on 16 vCPUs (Intel Xeon)."]}}